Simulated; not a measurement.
{"formula": "TaC10N2H10Cl4", "space_group": "C2/m", "property": "relaxed structure and formation energy", "method": {"name": "r²SCAN+rVV10", "program": "dft", "known_error": "On molecular and organic crystals with hydrogen in our tests, none with a Hubbard U, it put 14 formation energies 0.1 eV per atom below their measured enthalpies, and made volumes 5% too small, on average. Its competing phases and elements may have used any of our builds. Put on one zero, their energies agreed within 0.13 meV per atom in nine of ten, but about one magnetic run in fifty ended in another state."}, "notes": ["A learned potential took the relaxation's first steps, and DFT finished it. No distortion of lower symmetry was looked for, except any that an order of spins or orbitals brings, so the crystal may be unstable against one.", "The values with spin–orbit coupling rest on a further run, with no atom moved and the spins started along c. All the others leave it out.", "The hull is built from a list of measured and predicted phases of these elements, in the same method. Most of those were relaxed by a learned potential and then loosely by DFT, which in a few left the potential's cell as it was.", "In our tests the cohesive energies of 22 transition metals missed by 0.4 eV per atom on average, and a compound carries its elements' errors in proportion.", "The formation energy leaves out zero-point energy, which matters with so much hydrogen.", "The cohesive energy is relative to free atoms, and not to free molecules.", "An organic compound can lie far above the hull and still keep, since its bonds change only over high barriers.", "A label such as H1 counts that element's sites, in the structure's order.", "The formation energy is relative to N₂ molecules, H₂ molecules, bcc Ta, graphite and Cl₂ molecules.", "Our list of phases has no other structure of this formula, so none was compared.", "Its gap is called direct or indirect in the zone of the magnetic cell, which is twice as large as the crystal's primitive cell and folds its bands.", "Without a U, the gap in r²SCAN+rVV10 of a compound with moments on an open d shell can be several times too narrow.", "The magnetic orders were compared without spin–orbit coupling, which is strong on Ta, and can change which is lowest.", "r²SCAN+rVV10 can choose the wrong magnetic order, or give one to a crystal that really has none."], "values": {"formation_energy_eV_per_atom": -0.344, "energy_above_hull_meV_per_atom": 176, "cohesive_energy_eV_per_atom": 4.92, "band_gap_eV": 0.59, "gap_is_direct": false, "least_direct_gap_eV": 0.68, "density_g_per_cm3": 2.46, "volume_Å3_per_atom": 12.02, "magnetic_order": "antiferromagnetic", "kind_of_order_is_decided_in_this_method": true, "net_moment_μB_per_formula_unit": 0.0, "formation_energy_with_spin_orbit_eV_per_atom": -0.344, "band_gap_with_spin_orbit_eV": 0.58, "dimensions_of_bonding": 0, "is_polar": false, "nearest_neighbours_Å": {"H–C": 1.08, "N–C": 1.35, "N–Ta": 2.2, "Ta–Cl": 2.37}, "neighbours": {"N": "2 C at 1.35 Å (118° apart) and 1 Ta at 2.20 Å", "H1, H2, H3, H4 and H5": "1 C at 1.08 Å", "Ta": "2 N at 2.20 Å and 4 Cl at 2.37 Å [TaN₂Cl₄ octahedron]", "C1 and C3": "1 H at 1.08 Å, 1 N at 1.35 Å and 1 C at 1.38 Å (N–C–C 122 to 123°)", "C2, C4 and C5": "1 H at 1.08 Å and 2 C at 1.38 to 1.39 Å (C–C–C 118 to 119°)", "Cl": "1 Ta at 2.37 Å"}, "lowest_mixture_of_other_formulas": [{"formula": "NH4Cl", "space_group": "P-43m", "share_of_atoms": 0.333, "formation_energy_eV_per_atom": -0.706, "structure_is_from": "the Materials Project"}, {"formula": "C", "share_of_atoms": 0.333}, {"formula": "CH4", "space_group": "I-43m", "share_of_atoms": 0.185, "formation_energy_eV_per_atom": -0.258, "structure_is_from": "the Materials Project"}, {"formula": "TaCl5", "space_group": "C2/m", "share_of_atoms": 0.111, "formation_energy_eV_per_atom": -1.654, "structure_is_from": "the Materials Project"}, {"formula": "TaN", "space_group": "P-62m", "share_of_atoms": 0.037, "formation_energy_eV_per_atom": -1.431, "structure_is_from": "the Materials Project"}], "energy_above_that_mixture_meV_per_atom": 176}, "measured": ["Measured at 295 K: a = 14.330 Å, b = 7.312 Å, c = 7.236 Å and β = 115.85° (Miller et al., Acta Crystallographica C, 1993; COD 2001302). The relaxed volume is 4.9% smaller. In the measured cell, the relaxed fractional coordinates put every atom but H within 0.06 Å of its measured place, and every H within 0.19 Å. A measured place of H is often rough, above all where it was found with X-rays, which hardly see H and put it too near the atom that it is bonded to.", "Measured: volume 12.64 Å³/atom (295 K, diffraction)."], "structure": {"cell": {"a": 14.244, "b": 7.068, "c": 7.182, "beta": 116.14}, "sites": [["N", "4i", 0.1471, 0, 0.2876], ["H", "4i", 0.0705, 0, 0.4749], ["H", "4i", 0.2308, 0, 0.8036], ["H", "4i", 0.2399, 0, 0.1318], ["H", "4i", 0.405, 0, 0.7954], ["H", "4i", 0.4071, 0, 0.4477], ["Ta", "2a", 0, 0, 0], ["C", "4i", 0.1464, 0, 0.4752], ["C", "4i", 0.2368, 0, 0.6587], ["C", "4i", 0.2412, 0, 0.2833], ["C", "4i", 0.333, 0, 0.6535], ["C", "4i", 0.3344, 0, 0.4614], ["Cl", "8j", 0.0702, 0.2336, 0.8596]], "relaxed_in": "r²SCAN+rVV10", "before_relaxation": {"source": "a measured one from the Crystallography Open Database", "space_group": "C2/m", "cell": {"a": 14.33, "b": 7.312, "c": 7.236, "beta": 115.85}, "sites": [["N", "4i", 0.1475, 0, 0.2861], ["H", "4i", 0.082, 0, 0.4791], ["H", "4i", 0.2342, 0, 0.7813], ["H", "4i", 0.2416, 0, 0.1504], ["H", "4i", 0.3944, 0, 0.7717], ["H", "4i", 0.3976, 0, 0.448], ["Ta", "2a", 0, 0, 0], ["C", "4i", 0.1472, 0, 0.4713], ["C", "4i", 0.2367, 0, 0.6508], ["C", "4i", 0.2397, 0, 0.2814], ["C", "4i", 0.3314, 0, 0.6466], ["C", "4i", 0.3326, 0, 0.4566], ["Cl", "8j", 0.0683, 0.2288, 0.8617]]}}, "notes_on_the_results": {"notes": ["The strongest bonds, judged by their lengths, form separate TaC₁₀N₂H₁₀Cl₄ groups, and the shortest contact between those is H–H at 2.19 Å. Between atoms other than H it is N–C at 3.56 Å."]}, "run_times": {"relaxation_and_ground_state": ["The learned potential PET-MAD, first guess at the structure, which DFT may not use (27 atoms): 14 s on 4 vCPUs (Intel Xeon).", "r²SCAN+rVV10 single point, 13 runs (spin-polarised): from 5 s (27 atoms, 48 k-points, light settings) to 15 s (27 atoms, 128 k-points) on 16 vCPUs (AMD EPYC), summing to 2.2 min.", "r²SCAN+rVV10 single point (27 atoms, 36 k-points, light settings): 11 s on 4 vCPUs (AMD EPYC).", "r²SCAN+rVV10 relaxation, 3 runs (spin-polarised): from 21 s (27 atoms, 60 k-points, 9 steps) to 26 s (54 atoms, 64 k-points, 2 steps) on 16 vCPUs (AMD EPYC), summing to 70 s.", "r²SCAN+rVV10 single point with band energies, 3 runs (54 atoms, spin-polarised): from 20 s (24 k-points, bands at 10 k-points) to 58 s (64 k-points, bands at 86 k-points) on 16 vCPUs (AMD EPYC), summing to 1.9 min.", "r²SCAN+rVV10+SOC single point with band energies (54 atoms, 24 k-points, bands at 10 k-points): 54 s on 16 vCPUs (AMD EPYC).", "Together these used 1.7 vCPU-hours."]}}